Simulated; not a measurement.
{"material": "amorphous Si₀.₉Nb₀.₁O₂.₀₅ on Si", "family": "amorphous insulators on silicon, germanium and other cubic channels", "design": {"channel": "Si", "host": "Si", "guest": "Nb", "share": 0.1, "nitrogen": 0}, "what": "one cell of amorphous Si₀.₉Nb₀.₁O₂.₀₅", "formula": "Nb4O76Si33", "method": "Quenched from the melt with the learned potential PET-MAD, which also gave the vibrations, and relaxed with its cell in r²SCAN (our DFT code). The gap with vibrations is from one snapshot, so its difference from the gap at rest is noisy. A gap is at Γ. It passes over one filled level for every 20 anions, and up to as many empty ones that are spread over fewer than ten atoms. The optical permittivity is from r²SCAN in VASP.", "check_against_measurements": {"summary": "This method failed its check, against internal photoemission from one group on 12 channels and photoemission from seven groups on silicon. Between channels, a change in the insulator's conduction edge over the channel's valence edge was 0.68 eV off (root mean square), where 0.5 was allowed and predicting no change gives 0.70. A change of insulator was 0.69 eV off for electrons, against 0.64, and 0.87 for holes, against 0.92. Without silica, both were about twice as far off as predicting no change. Against internal photoemission, the conduction edges of insulators other than silica lay 0.5 eV too low on silicon, on average, and 0.5 eV too high on germanium. Barriers for holes were 0.7 eV too high on average, and Al₂O₃'s and HfO₂'s on silicon 0.9 to 2.3 eV too high. Nine of the alloy channels weren't compared, SiGe among them. The channel's gap, which the barrier for electrons subtracts, is unchecked, as are the density, the permittivity and the bonds.", "properties": {}}, "caveats": ["By our own rule, a cell is partly crystallised if its cations' strongest Bragg peak is over half a perfect crystal's. Glassy ones have 0.15 to 0.4 of it, and some lie between.", "The hybrid's gaps of these glasses can miss those of real films by about 2 eV either way. Silica's is 9.9 eV against a measured 8.9 (Afanas'ev and Stesmans, 2000)."], "quench_ps": 13.8, "partly_crystallised": false, "density_g_cm3": 2.558, "optical_permittivity_zz": 2.381, "gap_ev": {"r2scan": 4.883, "hse06": 6.076, "dielectric_dependent_pbe0": 8.587, "dielectric_dependent_pbe0_with_vibrations": 8.761}, "cations": {"Nb": {"anions_around": 4.75, "median_bond_angstrom": 1.916}, "Si": {"anions_around": 4.0, "median_bond_angstrom": 1.62}}, "largest_force_left_ev_angstrom": 0.023, "structure_from_learned_potential": {"lattice_angstrom": [[11.829, 0.0, 0.0], [0.0, 11.829, 0.0], [0.0, 0.0, 11.829]], "sites_fractional": [["Si", 0.2727, 0.2839, 0.7215], ["O", 0.417, 0.9716, 0.638], ["O", 0.2141, 0.7712, 0.1771], ["O", 0.964, 0.4975, 0.3625], ["O", 0.6927, 0.7407, 0.0035], ["Si", 0.3002, 0.0383, 0.6588], ["Nb", 0.175, 0.6136, 0.191], ["O", 0.6848, 0.6914, 0.5579], ["O", 0.2855, 0.3805, 0.6262], ["O", 0.0268, 0.9259, 0.4804], ["O", 0.9993, 0.4308, 0.9621], ["Si", 0.8768, 0.4009, 0.4054], ["Si", 0.0693, 0.1512, 0.8057], ["O", 0.4214, 0.6237, 0.9061], ["O", 0.117, 0.2451, 0.2258], ["O", 0.8962, 0.1206, 0.5062], ["Si", 0.7705, 0.6991, 0.6625], ["O", 0.0234, 0.0712, 0.7024], ["O", 0.5188, 0.0471, 0.8218], ["Si", 0.2869, 0.4497, 0.5079], ["O", 0.581, 0.5704, 0.4108], ["O", 0.8919, 0.7948, 0.9038], ["Si", 0.7563, 0.7848, 0.8911], ["Si", 0.4507, 0.8663, 0.3497], ["O", 0.5269, 0.5997, 0.0925], ["O", 0.1351, 0.6307, 0.3489], ["O", 0.0394, 0.6027, 0.1138], ["O", 0.546, 0.3998, 0.2771], ["O", 0.9654, 0.0897, 0.277], ["O", 0.7178, 0.6964, 0.7907], ["O", 0.0462, 0.5556, 0.5618], ["Si", 0.9415, 0.494, 0.6277], ["Si", 0.502, 0.9374, 0.74], ["O", 0.1695, 0.4286, 0.4396], ["O", 0.0132, 0.0191, 0.0758], ["O", 0.0678, 0.7996, 0.7482], ["Si", 0.4406, 0.3303, 0.3333], ["Si", 0.024, 0.2066, 0.3177], ["O", 0.7791, 0.9407, 0.4513], ["Si", 0.5691, 0.1079, 0.3667], ["O", 0.1824, 0.4528, 0.2088], ["O", 0.7661, 0.0464, 0.6556], ["O", 0.2617, 0.7471, 0.8293], ["Si", 0.3491, 0.3107, 0.9674], ["Nb", 0.6861, 0.5871, 0.0657], ["O", 0.6103, 0.8985, 0.6675], ["O", 0.2499, 0.7782, 0.6109], ["Nb", 0.9049, 0.8606, 0.393], ["Si", 0.3062, 0.8596, 0.1256], ["Si", 0.0229, 0.7736, 0.8762], ["Si", 0.7741, 0.0629, 0.5185], ["O", 0.8229, 0.8282, 0.6587], ["Si", 0.0787, 0.5328, 0.4288], ["O", 0.613, 0.2461, 0.885], ["O", 0.8001, 0.0459, 0.1267], ["Si", 0.5361, 0.1374, 0.9228], ["Si", 0.5758, 0.6898, 0.4775], ["Si", 0.7374, 0.9252, 0.709], ["O", 0.7254, 0.2501, 0.0753], ["Si", 0.1222, 0.9829, 0.0035], ["O", 0.9185, 0.29, 0.3384], ["O", 0.4838, 0.2119, 0.3835], ["O", 0.8899, 0.7195, 0.4197], ["O", 0.4691, 0.7016, 0.5637], ["O", 0.9747, 0.2289, 0.8645], ["O", 0.5602, 0.7849, 0.3777], ["O", 0.0909, 0.1829, 0.4353], ["O", 0.236, 0.9539, 0.7489], ["O", 0.0376, 0.6398, 0.9019], ["O", 0.9705, 0.4263, 0.7431], ["O", 0.338, 0.1649, 0.6982], ["O", 0.4965, 0.9923, 0.3815], ["O", 0.4646, 0.8304, 0.8159], ["O", 0.2402, 0.2989, 0.05], ["O", 0.6549, 0.4468, 0.9964], ["Si", 0.9777, 0.5615, 0.9974], ["O", 0.4033, 0.8808, 0.2209], ["O", 0.2126, 0.0485, 0.556], ["Si", 0.3376, 0.7173, 0.5263], ["O", 0.5996, 0.0751, 0.0278], ["O", 0.8048, 0.354, 0.8788], ["O", 0.1434, 0.2432, 0.7354], ["O", 0.0964, 0.8571, 0.9561], ["O", 0.9144, 0.8851, 0.2325], ["O", 0.3929, 0.4049, 0.4364], ["O", 0.4184, 0.1922, 0.9679], ["O", 0.3039, 0.5883, 0.0943], ["O", 0.3126, 0.3382, 0.8391], ["O", 0.7038, 0.5589, 0.2202], ["O", 0.8564, 0.5955, 0.6582], ["O", 0.1312, 0.0784, 0.9044], ["Si", 0.642, 0.4874, 0.3223], ["Si", 0.7002, 0.322, 0.9593], ["O", 0.8443, 0.577, 0.0192], ["O", 0.2354, 0.9715, 0.082], ["O", 0.7291, 0.9138, 0.8463], ["O", 0.665, 0.1236, 0.4649], ["Si", 0.9392, 0.3606, 0.8596], ["O", 0.7452, 0.4189, 0.3783], ["Si", 0.203, 0.821, 0.7311], ["Si", 0.6883, 0.1238, 0.1205], ["Si", 0.2201, 0.3245, 0.1836], ["Nb", 0.0508, 0.0701, 0.5422], ["O", 0.3412, 0.3025, 0.244], ["O", 0.346, 0.8034, 0.4174], ["O", 0.2952, 0.5868, 0.5168], ["O", 0.8883, 0.3992, 0.5427], ["Si", 0.9222, 0.0105, 0.1746], ["O", 0.6295, 0.1207, 0.2439], ["O", 0.4224, 0.4192, 0.008], ["Si", 0.3818, 0.7541, 0.8927], ["Si", 0.4168, 0.5548, 0.0254], ["O", 0.3715, 0.8115, 0.0158]]}, "structure_after_r2scan": {"lattice_angstrom": [[12.107, -0.224, 0.001], [-0.224, 11.513, 0.064], [0.001, 0.064, 11.715]], "sites_fractional": [["Si", 0.275, 0.2922, 0.7277], ["O", 0.4165, 0.9802, 0.6322], ["O", 0.2183, 0.7742, 0.1779], ["O", 0.9589, 0.4986, 0.3569], ["O", 0.7145, 0.7524, 0.0153], ["Si", 0.299, 0.0384, 0.6539], ["Nb", 0.1859, 0.6107, 0.1943], ["O", 0.6721, 0.693, 0.5714], ["O", 0.2821, 0.3877, 0.6268], ["O", 0.018, 0.9154, 0.479], ["O", 0.9923, 0.4221, 0.9609], ["Si", 0.8718, 0.3958, 0.3984], ["Si", 0.0698, 0.1552, 0.8089], ["O", 0.4183, 0.6258, 0.9139], ["O", 0.1131, 0.2387, 0.2148], ["O", 0.9049, 0.119, 0.5065], ["Si", 0.765, 0.6994, 0.668], ["O", 0.0371, 0.0751, 0.6986], ["O", 0.5137, 0.052, 0.8223], ["Si", 0.2767, 0.4459, 0.5012], ["O", 0.5863, 0.5564, 0.426], ["O", 0.8993, 0.8121, 0.8969], ["Si", 0.7665, 0.7942, 0.8945], ["Si", 0.457, 0.8656, 0.347], ["O", 0.5414, 0.6103, 0.0912], ["O", 0.1329, 0.6314, 0.3475], ["O", 0.0612, 0.5906, 0.1051], ["O", 0.5382, 0.4021, 0.2756], ["O", 0.9596, 0.081, 0.2747], ["O", 0.7242, 0.6953, 0.802], ["O", 0.0352, 0.5629, 0.5577], ["Si", 0.9318, 0.496, 0.6235], ["Si", 0.4976, 0.9433, 0.7359], ["O", 0.1544, 0.4243, 0.4457], ["O", 0.0102, 0.0046, 0.0768], ["O", 0.0713, 0.7983, 0.7438], ["Si", 0.4351, 0.3227, 0.3296], ["Si", 0.0224, 0.2019, 0.3115], ["O", 0.7734, 0.9439, 0.4511], ["Si", 0.5804, 0.1128, 0.3673], ["O", 0.1977, 0.4463, 0.2168], ["O", 0.7666, 0.0573, 0.6554], ["O", 0.2579, 0.7374, 0.8305], ["Si", 0.3573, 0.3127, 0.9708], ["Nb", 0.6971, 0.5947, 0.0745], ["O", 0.6069, 0.9077, 0.6689], ["O", 0.2522, 0.773, 0.6105], ["Nb", 0.8908, 0.8564, 0.3941], ["Si", 0.3083, 0.8682, 0.1252], ["Si", 0.0234, 0.7754, 0.8726], ["Si", 0.7793, 0.0698, 0.5169], ["O", 0.8146, 0.8345, 0.6596], ["Si", 0.0711, 0.5323, 0.4274], ["O", 0.6075, 0.2544, 0.8875], ["O", 0.7996, 0.0432, 0.1192], ["Si", 0.5335, 0.1398, 0.9269], ["Si", 0.5712, 0.6824, 0.4832], ["Si", 0.7327, 0.933, 0.7096], ["O", 0.732, 0.253, 0.071], ["Si", 0.1218, 0.9809, 0.0077], ["O", 0.9209, 0.2854, 0.3345], ["O", 0.4897, 0.2099, 0.3844], ["O", 0.8639, 0.7127, 0.424], ["O", 0.4638, 0.6954, 0.5651], ["O", 0.9639, 0.2204, 0.8561], ["O", 0.5552, 0.7731, 0.3751], ["O", 0.0944, 0.178, 0.4261], ["O", 0.2413, 0.9514, 0.7501], ["O", 0.0229, 0.6373, 0.896], ["O", 0.9659, 0.4259, 0.7374], ["O", 0.3278, 0.1697, 0.6951], ["O", 0.5141, 0.9891, 0.3835], ["O", 0.4565, 0.8297, 0.8073], ["O", 0.2433, 0.3001, 0.0441], ["O", 0.6632, 0.4548, 0.9975], ["Si", 0.9789, 0.5551, 0.0004], ["O", 0.4077, 0.8876, 0.2186], ["O", 0.2125, 0.0407, 0.5498], ["Si", 0.3379, 0.717, 0.5241], ["O", 0.5992, 0.0746, 0.0287], ["O", 0.8014, 0.3549, 0.8698], ["O", 0.148, 0.2609, 0.7597], ["O", 0.1038, 0.8515, 0.9561], ["O", 0.8963, 0.8731, 0.2308], ["O", 0.3744, 0.3941, 0.4271], ["O", 0.4193, 0.1899, 0.976], ["O", 0.3255, 0.5953, 0.1164], ["O", 0.3347, 0.3454, 0.8387], ["O", 0.7026, 0.5672, 0.2317], ["O", 0.8478, 0.5956, 0.6562], ["O", 0.1278, 0.0807, 0.9085], ["Si", 0.6407, 0.4818, 0.3266], ["Si", 0.7014, 0.3283, 0.9569], ["O", 0.8543, 0.5762, 0.0402], ["O", 0.2336, 0.9793, 0.0863], ["O", 0.7302, 0.9217, 0.8481], ["O", 0.677, 0.1372, 0.4625], ["Si", 0.9331, 0.3558, 0.8538], ["O", 0.7422, 0.4036, 0.3677], ["Si", 0.2048, 0.8151, 0.7308], ["Si", 0.6927, 0.1234, 0.1173], ["Si", 0.2236, 0.3156, 0.1804], ["Nb", 0.0544, 0.0631, 0.5368], ["O", 0.3406, 0.2812, 0.2392], ["O", 0.3505, 0.809, 0.4174], ["O", 0.292, 0.586, 0.5005], ["O", 0.8787, 0.3981, 0.5374], ["Si", 0.9151, 0.001, 0.1706], ["O", 0.6391, 0.1255, 0.2432], ["O", 0.4301, 0.4209, 0.0219], ["Si", 0.3763, 0.7554, 0.8924], ["Si", 0.4274, 0.5604, 0.0369], ["O", 0.3674, 0.825, 0.0105]]}, "run_times": ["r²SCAN and HSE06 on the channel's crystal in our DFT code (8 atoms): 26 s on 16 vCPUs (Intel Xeon).", "melt, quench and vibrations of the glass with PET-MAD, 6 runs (113 atoms): 2,603 to 3,051 s each on 4 vCPUs (AMD EPYC).", "r²SCAN relaxation of the glass in our DFT code, 6 runs (113 atoms): 96 to 999 s each on 16 vCPUs (AMD EPYC, Intel Xeon).", "levels of the glass in our DFT code, once with HSE06 and twice with dielectric-dependent PBE0, 6 runs (113 atoms): 192 to 512 s each on 16 vCPUs (AMD EPYC, Intel Xeon).", "melt and quench of the insulator on the channel with PET-MAD, 10 runs (229 atoms): 952 to 2,413 s each on 16 vCPUs (AMD EPYC).", "r²SCAN relaxation of the stack in our DFT code, 10 runs (229 atoms): 85 to 433 s each on 16 vCPUs (AMD EPYC, Intel Xeon)."]}